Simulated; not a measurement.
{"formula": "LaSn", "space_group": "Cmcm", "property": "Bader charges", "method": {"name": "r²SCAN, with Bader's analysis of the density", "program": "our DFT code", "known_error": "In our tests on over 100 crystals, our DFT code's and VASP's mean charges of an element differed by 0.01 e in the median, and by about 0.3 e at most, in perchlorates, where our DFT code's match a calculation with all the electrons."}, "notes": ["A Bader charge is not an oxidation state: in a salt it's usually smaller, and in an alloy it also counts how the atoms share the space.", "Our own script averages the atoms' charges, and gives any maximum of the density on a bond between two like atoms of a non-metal or metalloid to those atoms.", "Electrons between the atoms, as in an electride, count as an atom's unless the density has a maximum there.", "The values leave out spin–orbit coupling.", "The remaining notes are on the crystal's structure and ground state.", "A crystal with this formula and space group has been made, but this one began from another, predicted structure, and needn't have the same arrangement of atoms."], "caution": "The crystal's structure or ground state is in some doubt; see the notes after the results.", "structure": {"cell": {"a": 4.825, "b": 14.626, "c": 7.297}, "sites": [["La", "4c", 0, 0.0453, 0.25], ["La", "4c", 0, 0.7762, 0.25], ["Sn", "8f", 0, 0.3967, 0.0448]], "relaxed_in": "r²SCAN", "starting_structure": "a calculated one from the Alexandria database"}, "values": {"mean_charges_e": {"La": 1.29, "Sn": -1.29}, "mean_basin_volumes_Å3": {"La": 27.0, "Sn": 37.4}}, "ground_state": {"method": "r²SCAN", "program": "our DFT code", "energy_above_hull_meV_per_atom": 0, "magnetic_order": "ferromagnetic", "kind_of_order_is_decided_in_this_method": false}, "notes_on_the_results": {"notes": ["The remaining notes are on the crystal's structure and ground state.", "The magnetic order is undecided, since a rougher run with opposed spins, which are slight within the atomic spheres, ended near or below parallel spins and wasn't followed up. DFT often gives a metal weak moments that the real one lacks, so this one's may not be real."]}, "run_times": {"this_property": ["Our DFT code, r²SCAN single point with Bader charges (8 atoms, 360 k-points, spin-polarised): 41 s on 16 vCPUs (AMD EPYC)."]}}